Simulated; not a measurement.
{"formula": "LaPdSn", "space_group": "Pnma", "property": "Bader charges", "method": {"name": "r²SCAN, with Bader's analysis of the density", "program": "our DFT code", "known_error": "In our tests on over 100 crystals, our DFT code's and VASP's mean charges of an element differed by 0.01 e in the median, and by about 0.3 e at most, in perchlorates, where our DFT code's match a calculation with all the electrons."}, "notes": ["A Bader charge is not an oxidation state: in a salt it's usually smaller, and in an alloy it also counts how the atoms share the space.", "Our own script averages the atoms' charges, and gives any maximum of the density on a bond between two like atoms of a non-metal or metalloid to those atoms.", "Electrons between the atoms, as in an electride, count as an atom's unless the density has a maximum there.", "The values leave out spin–orbit coupling.", "The remaining notes are on the crystal's structure and ground state.", "A real form can lie above another if it is made at high pressure or temperature. DFT can also misrank two forms, as r²SCAN puts rutile above anatase, and hcp Co above bcc."], "values": {"mean_charges_e": {"La": 1.49, "Pd": -1.06, "Sn": -0.43}, "mean_basin_volumes_Å3": {"La": 23.0, "Pd": 24.4, "Sn": 26.3}}, "structure": {"cell": {"a": 7.71, "b": 4.776, "c": 8.008}, "sites": [["La", "4c", 0.0157, 0.25, 0.2013], ["Pd", "4c", 0.3026, 0.25, 0.9159], ["Sn", "4c", 0.1861, 0.25, 0.5879]], "relaxed_in": "r²SCAN", "starting_structure": "a calculated one from the Materials Project"}, "ground_state": {"method": "r²SCAN", "program": "our DFT code", "energy_above_hull_meV_per_atom": 14, "magnetic_order": "none"}, "notes_on_the_results": {"notes": ["The remaining notes are on the crystal's structure and ground state.", "The crystal lies 14 meV per atom above another structure of this formula, one from the Materials Project in space group P-62m."]}, "run_times": {"this_property": ["Our DFT code, r²SCAN single point with Bader charges (12 atoms, 300 k-points): 15 s on 16 vCPUs (AMD EPYC)."]}}